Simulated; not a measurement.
{"material": "amorphous SiO₂/largely crystalline HfO₂ with an oxide layer of 75% Ta and 25% Ga", "family": "dipole layers between amorphous silica and largely crystalline hafnia", "design": {"dopant": "Ga", "codopant": "Ta", "share": 75}, "added_cations_1e14_per_cm2": {"Ga": 1.81, "Ta": 5.44}, "method": "Learned potentials made this structure. NEP89 quenched the two films, and PET-MAD relaxed them, and then, with every mass set to 25 u, melted the middle of the stack at 5000 K, held it at 3200 K for 4.5 ps, cooled it to 1400 K in 9 ps and then to 100 K, and relaxed it. r²SCAN at 500 eV (PAW, Γ point, dipole correction) then relaxed it for up to 12 steps, towards 0.12 eV/Å. Atoms tagged 0 stayed where the potentials put them, and those tagged 2 moved as one body. The undoped stacks' and crystalline oxides' values were calculated beforehand in the DFT code, with the same PAW files. A threshold shift is the vacuum step of a blank, which is the same stack with a layer of HfO₂, less this stack's.", "check_against_measurements": "This method missed its check: for six elements, differences between mean shifts were 0.32 V off, where 0.25 was allowed and predicting no change gives 0.44. That supports a large change's direction, and not its size. The other quantities are unchecked. No measured shift was compared for Ga.", "limits": "There is no silicon channel, gate metal or fixed charge, and the layer was put at the interface by hand. The potentials have no explicit long-range electrostatics. PET-MAD's energies favour large dipoles more than r²SCAN's do, so it probably exaggerates differences between layers. The slab's free faces can set its gap. The melt's height is fixed by an assumed volume for each oxide, which the added thickness mostly repeats.", "note": "This is one small glass. Its step scatters from glass to glass by 0.6 to 1.2 V, depending on the layer, so only the mean of many is a prediction. A state's shares are as the DFT code divides it among the atoms, and another division would give other shares.", "zero_of_the_shifts": "The blank only adds HfO₂ to HfO₂, which should shift nothing, yet its vacuum step lies 0.26 ± 0.05 V from that of the stack with no layer, for an unknown cause. So the zero of these shifts is unsure by about that much, and those from the blank were mostly more negative than the measured ones. This layer's mean shift is negative from the blank and positive from the stack with no layer, so the calculation doesn't show which way it moves a threshold.", "threshold_shift_of_all_cells_V": {"mean": -0.124, "standard_error": 0.075, "cells": 127, "mean_from_the_stack_with_no_layer": 0.145}, "r2SCAN": {"vacuum_step_hafnia_less_silica_eV": -0.89, "slab_gap_eV": 3.881, "highest_filled_state_shares": {"Si": 0.0, "O": 0.94, "Hf": 0.03, "Ta": 0.01, "Ga": 0.02}, "lowest_empty_state_shares": {"Si": 0.0, "O": 0.33, "Hf": 0.02, "Ta": 0.63, "Ga": 0.01}, "threshold_shift_V": -1.202, "largest_force_left_eV_per_angstrom": 0.118, "dopants": {"Ga": {"effective_coordination_number": 3.85, "oxygen_bond_angstrom": 1.853, "share_of_its_oxygens_on_Si": 0.0, "share_of_its_oxygens_on_Hf": 0.71}, "Ta": {"effective_coordination_number": 4.4, "oxygen_bond_angstrom": 1.894, "share_of_its_oxygens_on_Si": 0.19, "share_of_its_oxygens_on_Hf": 0.48}}, "Si_O_Si_bridges": 46, "oxygens_on_one_Si": 4, "O_O_bonds": 0}, "structure_from_the_learned_potentials": {"cell_angstrom": [10.5, 10.5, 30.0], "elements": "Si O Si Si Si O O O O Si O O Si O O O O O Si O O Si O O Si Si O Si O Si O O O O Si O O Si O Si O O O Si Si O Si Si Si O Si O O O Si O O O O O O O O Si O O O O O Si O O O Hf Hf Hf Hf Hf Hf O Hf O Hf O O O O O Hf Hf O O O O Hf O O O Hf O O O O O Hf O O O O Hf Hf Hf Hf O O O O O O O O Hf O Hf O O O Hf O O O O Hf O O O O Hf O Hf O O Hf O O Ta O O O O O O O O Ta Ta O O Ta O Ta Ga Ta Ga O O O O O O", "tags": "11110110001110111110001100100110001001000111100100111100011001000011011112122121111121212221122221111212121121221211221111211221112211222222122211111111111111111111111111", "positions_angstrom": [[9.276, 8.574, 11.866], [1.638, 3.209, 17.053], [6.515, 7.669, 12.034], [2.15, 7.024, 9.702], [8.864, 7.868, 6.604], [8.758, 10.092, 11.795], [1.21, 5.71, 10.014], [5.533, 2.681, 6.941], [7.373, 4.471, 6.301], [2.384, 2.802, 9.157], [2.893, 9.579, 12.813], [9.449, 4.268, 10.567], [5.0, 4.932, 12.082], [10.433, 10.126, 8.832], [4.388, 9.983, 10.669], [8.813, 1.406, 10.002], [9.338, 7.928, 10.372], [3.228, 1.702, 9.968], [7.971, 7.436, 9.631], [9.747, 3.645, 5.652], [7.304, 3.575, 8.745], [9.928, 2.061, 6.032], [5.913, 6.219, 12.481], [0.236, 8.637, 12.522], [4.35, 5.27, 9.061], [6.373, 3.944, 7.452], [2.274, 7.743, 11.147], [0.784, 9.171, 7.82], [3.167, 4.187, 8.942], [2.196, 4.286, 13.373], [9.779, 2.003, 12.544], [6.188, 0.344, 5.922], [8.029, 0.079, 7.768], [1.421, 7.861, 8.505], [0.569, 4.379, 10.704], [2.064, 2.247, 7.693], [4.922, 0.519, 8.275], [5.846, 1.972, 12.129], [10.311, 8.581, 6.683], [8.949, 4.845, 6.434], [3.718, 6.763, 9.14], [1.071, 4.204, 12.223], [8.066, 7.712, 12.562], [8.501, 4.555, 9.285], [4.579, 0.834, 9.81], [1.906, 10.106, 7.136], [2.13, 1.106, 6.56], [8.765, 1.173, 11.587], [5.07, 1.144, 6.775], [5.334, 5.141, 7.792], [4.393, 9.898, 12.301], [5.509, 8.765, 12.701], [5.734, 1.734, 10.526], [7.702, 5.864, 9.742], [7.746, 10.481, 6.162], [3.649, 1.097, 5.976], [9.071, 6.394, 5.929], [5.047, 4.904, 10.472], [5.576, 3.493, 12.595], [9.815, 1.931, 7.661], [0.899, 1.515, 5.561], [4.222, 7.389, 15.162], [9.45, 4.824, 7.991], [9.256, 0.728, 8.6], [8.181, 7.773, 8.089], [7.981, 8.925, 5.722], [1.528, 5.057, 14.611], [7.432, 1.693, 12.438], [8.751, 1.072, 5.445], [1.843, 8.323, 12.618], [6.664, 8.015, 10.431], [1.024, 3.046, 9.928], [2.824, 9.141, 18.291], [7.038, 9.121, 24.126], [5.549, 7.5, 19.289], [8.788, 6.537, 23.027], [5.285, 1.286, 23.025], [3.564, 5.048, 20.456], [5.285, 6.535, 23.028], [6.555, 5.84, 15.908], [7.065, 4.704, 20.486], [3.422, 1.138, 18.897], [6.935, 10.304, 20.324], [7.752, 8.693, 14.884], [1.784, 10.416, 24.496], [3.511, 3.696, 18.859], [0.04, 5.129, 22.548], [3.671, 4.769, 15.979], [0.037, 9.124, 24.127], [1.785, 6.536, 23.032], [0.033, 10.378, 22.543], [8.653, 3.624, 20.763], [9.544, 0.32, 14.668], [3.534, 10.373, 22.541], [0.037, 3.872, 24.129], [7.037, 2.398, 22.737], [1.784, 2.722, 24.552], [5.769, 8.148, 17.495], [8.944, 7.098, 18.918], [3.686, 6.586, 19.073], [8.795, 6.197, 20.859], [8.788, 7.973, 24.554], [1.893, 9.019, 20.636], [5.285, 10.414, 24.497], [5.119, 2.427, 19.132], [0.037, 7.654, 22.737], [3.501, 5.052, 12.707], [7.04, 6.071, 18.875], [8.784, 10.415, 24.501], [3.457, 10.251, 20.391], [8.787, 1.286, 23.026], [3.537, 9.122, 24.125], [0.157, 10.227, 20.386], [1.786, 7.976, 24.555], [6.284, 0.742, 18.552], [5.092, 9.106, 20.379], [7.038, 10.372, 22.541], [3.535, 7.648, 22.739], [5.372, 6.226, 20.95], [0.742, 0.662, 18.514], [9.818, 3.036, 15.538], [6.082, 7.726, 15.67], [0.036, 2.406, 22.734], [1.836, 2.515, 19.204], [1.93, 6.346, 20.925], [7.037, 7.648, 22.738], [8.783, 5.164, 24.498], [1.759, 7.429, 19.176], [8.801, 0.529, 20.708], [10.476, 3.261, 18.922], [5.286, 2.722, 24.551], [3.532, 5.121, 22.545], [10.353, 4.649, 20.514], [1.776, 3.818, 20.715], [7.034, 5.122, 22.543], [3.535, 2.399, 22.738], [5.284, 5.163, 24.501], [3.535, 3.87, 24.128], [8.788, 2.723, 24.554], [1.783, 1.288, 23.023], [1.708, 1.108, 20.865], [5.286, 7.973, 24.552], [7.036, 3.87, 24.126], [1.786, 5.165, 24.508], [10.351, 8.589, 19.274], [1.804, 10.278, 17.213], [4.901, 0.863, 12.852], [9.01, 5.096, 17.433], [2.779, 2.918, 14.104], [1.854, 6.92, 17.033], [5.567, 10.076, 15.733], [5.279, 3.724, 20.69], [5.264, 1.101, 20.862], [2.643, 0.949, 16.086], [8.952, 1.971, 14.335], [3.19, 2.965, 15.979], [4.874, 2.272, 16.755], [7.225, 1.954, 15.149], [6.353, 0.914, 16.552], [1.944, 7.44, 13.932], [9.05, 9.324, 16.012], [7.193, 4.917, 17.281], [2.645, 6.44, 15.466], [10.275, 3.826, 17.166], [0.222, 6.047, 19.057], [0.548, 9.348, 16.232], [6.667, 3.582, 18.456], [7.514, 8.516, 19.705], [8.827, 7.838, 17.094], [8.147, 0.131, 16.96]]}, "structure_after_r2SCAN": {"cell_angstrom": [10.5, 10.5, 30.0], "elements": "Si O Si Si Si O O O O Si O O Si O O O O O Si O O Si O O Si Si O Si O Si O O O O Si O O Si O Si O O O Si Si O Si Si Si O Si O O O Si O O O O O O O O Si O O O O O Si O O O Hf Hf Hf Hf Hf Hf O Hf O Hf O O O O O Hf Hf O O O O Hf O O O Hf O O O O O Hf O O O O Hf Hf Hf Hf O O O O O O O O Hf O Hf O O O Hf O O O O Hf O O O O Hf O Hf O O Hf O O Ta O O O O O O O O Ta Ta O O Ta O Ta Ga Ta Ga O O O O O O", "tags": "11110110001110111110001100100110001001000111100100111100011001000011011112122121111121212221122221111212121121221211221111211221112211222222122211111111111111111111111111", "positions_angstrom": [[9.315, 8.624, 11.873], [1.852, 3.378, 17.01], [6.569, 7.716, 12.032], [2.164, 7.048, 9.71], [8.864, 7.868, 6.604], [8.766, 10.135, 11.824], [1.228, 5.737, 10.042], [5.533, 2.681, 6.941], [7.373, 4.471, 6.301], [2.384, 2.802, 9.157], [2.964, 9.67, 12.769], [9.469, 4.289, 10.569], [5.042, 4.994, 12.059], [10.433, 10.126, 8.832], [4.499, 10.02, 10.674], [8.815, 1.409, 9.99], [9.363, 7.97, 10.376], [3.226, 1.691, 9.96], [8.003, 7.452, 9.638], [9.747, 3.645, 5.652], [7.304, 3.575, 8.745], [9.928, 2.061, 6.032], [5.955, 6.273, 12.458], [0.291, 8.724, 12.499], [4.35, 5.27, 9.061], [6.373, 3.944, 7.452], [2.31, 7.804, 11.135], [0.784, 9.171, 7.82], [3.167, 4.187, 8.942], [2.261, 4.405, 13.373], [9.887, 2.043, 12.457], [6.188, 0.344, 5.922], [8.029, 0.079, 7.768], [1.421, 7.861, 8.505], [0.589, 4.406, 10.733], [2.064, 2.247, 7.693], [4.922, 0.519, 8.275], [5.909, 2.049, 12.099], [10.311, 8.581, 6.683], [8.949, 4.845, 6.434], [3.718, 6.763, 9.14], [1.093, 4.278, 12.26], [8.117, 7.735, 12.56], [8.507, 4.558, 9.29], [4.608, 0.871, 9.809], [1.906, 10.106, 7.136], [2.13, 1.106, 6.56], [8.812, 1.213, 11.582], [5.07, 1.144, 6.775], [5.334, 5.141, 7.792], [4.482, 9.963, 12.304], [5.596, 8.831, 12.723], [5.739, 1.823, 10.497], [7.729, 5.88, 9.754], [7.746, 10.481, 6.162], [3.649, 1.097, 5.976], [9.071, 6.394, 5.929], [5.082, 4.928, 10.453], [5.616, 3.561, 12.584], [9.815, 1.931, 7.661], [0.899, 1.515, 5.561], [4.384, 7.561, 15.105], [9.45, 4.824, 7.991], [9.256, 0.728, 8.6], [8.181, 7.773, 8.089], [7.981, 8.925, 5.722], [1.649, 5.213, 14.613], [7.499, 1.803, 12.39], [8.751, 1.072, 5.445], [1.904, 8.421, 12.596], [6.704, 8.053, 10.43], [1.049, 3.07, 9.963], [3.042, 9.321, 18.308], [7.246, 9.282, 24.091], [5.757, 7.687, 19.257], [8.996, 6.698, 22.992], [5.494, 1.447, 22.989], [3.776, 5.215, 20.423], [5.494, 6.696, 22.993], [6.762, 6.083, 15.872], [7.274, 4.893, 20.444], [3.628, 1.319, 18.843], [7.137, 10.497, 20.295], [7.967, 8.879, 14.831], [1.993, 10.577, 24.46], [3.714, 3.884, 18.819], [0.249, 5.29, 22.513], [3.853, 4.932, 15.886], [0.245, 9.285, 24.092], [1.994, 6.697, 22.996], [0.242, 10.539, 22.508], [8.872, 3.827, 20.702], [9.762, 0.508, 14.675], [3.743, 10.534, 22.505], [0.245, 4.033, 24.094], [7.246, 2.56, 22.702], [1.992, 2.883, 24.517], [5.922, 8.318, 17.449], [9.148, 7.318, 18.903], [3.885, 6.768, 19.073], [8.999, 6.383, 20.82], [8.996, 8.134, 24.519], [2.092, 9.202, 20.625], [5.494, 10.575, 24.462], [5.326, 2.62, 19.089], [0.246, 7.815, 22.701], [3.539, 5.162, 12.65], [7.256, 6.266, 18.824], [8.993, 10.576, 24.466], [3.661, 10.429, 20.348], [8.996, 1.447, 22.991], [3.745, 9.283, 24.09], [0.365, 10.422, 20.358], [1.995, 8.137, 24.52], [6.503, 0.946, 18.516], [5.301, 9.294, 20.342], [7.247, 10.533, 22.506], [3.744, 7.809, 22.704], [5.595, 6.4, 20.908], [0.964, 0.843, 18.486], [10.087, 3.222, 15.439], [6.247, 7.948, 15.617], [0.244, 2.567, 22.699], [2.042, 2.698, 19.175], [2.106, 6.504, 20.89], [7.246, 7.81, 22.702], [8.992, 5.325, 24.463], [1.963, 7.615, 19.171], [9.005, 0.705, 20.689], [10.699, 3.465, 18.867], [5.495, 2.883, 24.516], [3.741, 5.282, 22.51], [10.574, 4.848, 20.468], [1.986, 3.991, 20.683], [7.242, 5.284, 22.508], [3.744, 2.56, 22.702], [5.493, 5.324, 24.466], [3.744, 4.032, 24.093], [8.996, 2.884, 24.519], [1.992, 1.449, 22.988], [1.923, 1.29, 20.828], [5.495, 8.134, 24.516], [7.245, 4.031, 24.091], [1.995, 5.326, 24.472], [10.546, 8.789, 19.257], [2.038, 10.455, 17.203], [4.993, 0.928, 12.839], [9.223, 5.248, 17.335], [2.884, 3.047, 14.074], [2.078, 7.104, 17.013], [5.782, 10.268, 15.684], [5.49, 3.899, 20.652], [5.462, 1.281, 20.819], [2.865, 1.115, 16.05], [9.166, 2.145, 14.294], [3.384, 3.113, 15.931], [5.087, 2.455, 16.698], [7.465, 2.144, 15.149], [6.568, 1.096, 16.526], [2.031, 7.579, 13.932], [9.259, 9.482, 15.979], [7.407, 5.128, 17.228], [2.823, 6.596, 15.438], [10.493, 3.996, 17.094], [0.417, 6.248, 19.008], [0.762, 9.524, 16.248], [6.858, 3.785, 18.401], [7.706, 8.715, 19.666], [9.019, 8.002, 17.064], [8.34, 0.264, 16.938]]}, "run_times": ["melt and quench of 2 cells with the learned potential PET-MAD, 64 runs (170 atoms): 2,412 to 5,219 s each on 4 vCPUs (AMD EPYC, Intel Xeon).", "r²SCAN relaxation, 128 runs (170 atoms): 120 to 754 s each on 16 vCPUs (AMD EPYC, Intel Xeon).", "HSE06 single point, 4 runs (170 atoms): 473 to 785 s each on 16 vCPUs (AMD EPYC, Intel Xeon)."]}